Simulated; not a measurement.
{"formula": "Na3CmI6", "space_group": "C2", "property": "electric field gradients and quadrupole couplings", "method": {"name": "r²SCAN+rVV10", "program": "dft", "known_error": "In our tests on 74 crystals, none a known magnet or with a U, 83 quadrupole couplings lay typically 10% from the measured ones, but small ones can be far off, and in four salts with nearly degenerate d orbitals Fe's Mössbauer splittings were mostly 1.6 to 3 times too large."}, "notes": ["The gradients are for atoms at rest. Vzz is the tensor's principal value of largest size. A coupling is the size of eQVzz/h, for the isotope's tabulated quadrupole moment Q (Stone, IAEA, INDC(NDS)-0833, 2021). A site's number counts its element's sites in the structure's order.", "Spin–orbit coupling is left out, which can move the gradients at and beside Cm and I. In our tests it moved some heavy elements' by next to nothing, and Bi's in Bi₂Se₃ by over half.", "The gradients are those of the magnetic state, whose order, uneven filling of the orbitals or slight distortion can give a site a gradient or an asymmetry that the structure's symmetry forbids. Where it makes a site's atoms differ, the largest is given. An NQR line leaves out the hyperfine field of that order, which would split it.", "The remaining notes are on the crystal's structure and ground state.", "Nearly all the compounds of Cm from which the hull is built are copies of like elements' compounds, so a missing competing phase is likelier than usual.", "The gap of a halide in r²SCAN+rVV10 is typically 25 to 35% too narrow, by our tests.", "With spin–orbit coupling a gap in r²SCAN+rVV10 is usually too narrow, so it needn't be nearer the real one than the gap without.", "r²SCAN+rVV10 can choose the wrong magnetic order, or give one to a crystal that really has none."], "caution": "Some of these results are doubtful; see the notes after them.", "structure": {"cell": {"a": 7.785, "b": 13.439, "c": 7.72, "beta": 109.96}, "sites": [["Na", "2a", 0, 0, 0], ["Na", "2a", 0, 0.3351, 0], ["Na", "2b", 0, 0.8367, 0.5], ["Cm", "2a", 0, 0.6669, 0], ["I", "4c", 0.2456, 0.8289, 0.2492], ["I", "4c", 0.2417, 0.6678, 0.7549], ["I", "4c", 0.2461, 0.5056, 0.2483]], "relaxed_in": "r²SCAN+rVV10", "starting_structure": "a guess, made by putting other elements into another crystal's structure, with its cell estimated from like compounds, by learned potentials and a fit to DFT's volumes"}, "values": {"sites": {"Na1": {"Vzz_1e21_V_per_m2": -0.049, "asymmetry": 0.63, "isotope": "23Na", "quadrupole_coupling_size_MHz": 0.124, "highest_NQR_line_MHz": 0.066}, "Na2": {"Vzz_1e21_V_per_m2": 0.2, "asymmetry": 0.24, "isotope": "23Na", "quadrupole_coupling_size_MHz": 0.506, "highest_NQR_line_MHz": 0.256}, "Na3": {"Vzz_1e21_V_per_m2": -0.161, "asymmetry": 0.39, "isotope": "23Na", "quadrupole_coupling_size_MHz": 0.406, "highest_NQR_line_MHz": 0.208}, "Cm": {"Vzz_1e21_V_per_m2": null}, "I1": {"Vzz_1e21_V_per_m2": -8.04, "asymmetry": 0.82, "Vzz_axis": "towards a neighbouring Na", "isotope": "127I", "quadrupole_coupling_size_MHz": 134, "highest_NQR_line_MHz": 36.4}, "I2": {"Vzz_1e21_V_per_m2": -7.67, "asymmetry": 0.78, "Vzz_axis": "towards a neighbouring Na", "isotope": "127I", "quadrupole_coupling_size_MHz": 128, "highest_NQR_line_MHz": 35.0}, "I3": {"Vzz_1e21_V_per_m2": 14.0, "asymmetry": 0.04, "Vzz_axis": "along its bonds to Cm and Na", "isotope": "127I", "quadrupole_coupling_size_MHz": 234, "highest_NQR_line_MHz": 70.0}}}, "ground_state": {"method": "r²SCAN+rVV10", "program": "dft", "energy_above_hull_meV_per_atom": 11, "magnetic_order": "ferromagnetic", "kind_of_order_is_decided_in_this_method": false}, "notes_on_the_results": {"notes": ["In 10²¹ V/m², Vzz comes out as −2.9 (asymmetry 0.55) at Cm. That isn't given as a value, since the f shell may be partly filled, and this calculation can't be relied on for which of its orbitals are filled.", "By Löwdin's projections, I1's p orbital along the axis of Vzz holds 1.87 electrons, and the two across it 1.81 each on average; I2's p orbital along the axis of Vzz holds 1.87 electrons, and the two across it 1.81 each on average; I3's p orbital along the axis of Vzz holds 1.76 electrons, and the two across it 1.87 each on average. These counts move charge from anions to cations, so they compare only between sites with like neighbours, and to about 0.03 electron. In our tests an imbalance of under 0.2 electron followed the gradient poorly.", "Where the asymmetry is near 1, Vzz's sign and axis say little.", "The remaining notes are on the crystal's structure and ground state.", "The magnetic order is undecided, since the lowest states are too close to rank with confidence. The spins lie 7.7 Å or more apart and hardly couple, so they would be paramagnetic at all but the lowest temperatures.", "The gap depends on the order: in r²SCAN+rVV10 and on the same k-points, another state, with opposed spins and no net moment, has a gap that is 0.10 eV wider."]}, "run_times": {"this_property": ["r²SCAN+rVV10 single point with electric field gradients (10 atoms, 150 k-points, spin-polarised): 76 s on 16 vCPUs (Intel Xeon).", "r²SCAN+rVV10 single point (10 atoms, 150 k-points, spin-polarised): 2.3 min on 16 vCPUs (Intel Xeon).", "Together these used 57 vCPU-minutes."]}}